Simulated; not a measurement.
{"formula": "YScSi2", "space_group": "Amm2", "property": "plasma frequency and Fermi velocity", "method": {"name": "r²SCAN", "program": "The DFT code and BoltzTraP2 26.3.1", "known_error": "In our tests on 28 metals, its plasma frequencies missed the measured ones by 13% in the median and were mostly too high, most of all in the magnets Fe and FeSn, at 1.7 and 2.6 times the measured."}, "notes": ["BoltzTraP2 interpolated the bands from 406 irreducible k-points. The sums over the Fermi surface are at 300 K, without spin–orbit coupling. The plasma frequency is Drude's, unscreened. All electrons are taken to have one mean free path λ, which isn't calculated. Correlations that make electrons heavier are left out."], "structure": {"cell": {"a": 3.758, "b": 4.148, "c": 10.257}, "sites": [["Y", "2a", 0, 0, 0], ["Sc", "2b", 0.5, 0, 0.2791], ["Si", "2a", 0, 0, 0.7204], ["Si", "2b", 0.5, 0, 0.5657]], "relaxed_in": "r²SCAN", "starting_structure": "a calculated one from the Open Quantum Materials Database"}, "values": {"plasma_frequency_eV": 3.81, "rms_fermi_velocity_1e5_m_per_s": 4.7, "resistivity_times_mean_free_path_1e-16_ohm_m2": 16.5, "lowest_plasma_frequency_eV": 2.22, "highest_plasma_frequency_eV": 5.56, "resistivity_times_mean_free_path_along_best_axis_1e-16_ohm_m2": 7.65, "resistivity_times_mean_free_path_along_worst_axis_1e-16_ohm_m2": 48.6}, "ground_state": {"method": "r²SCAN", "program": "dft", "energy_above_hull_meV_per_atom": 32, "magnetic_order": "none"}, "notes_on_the_results": {"notes": ["The plasma frequency is 5.56 eV along a, 2.78 along c and 2.22 along b, with a root mean square of 3.81. On their own k-mesh, these sums have 0.50 states per eV and atom at the Fermi level.", "The resistivity times λ is 7.65 × 10⁻¹⁶ Ω m² along a, 32.7 along c and 48.6 along b, with a harmonic mean of 16.5."]}, "run_times": {"this_property": ["r²SCAN single point with band energies, 3 runs (4 atoms, 576 k-points): from 13 s (bands at 161 k-points) to 18 s (bands at 320 k-points) on 4 vCPUs (AMD EPYC), summing to 47 s.", "BoltzTraP2, band interpolation and Boltzmann transport, 2 runs (4 atoms, 3 bands): 4 s (161 irreducible k-points) and 6 s (406 irreducible k-points) on 4 vCPUs (AMD EPYC).", "Together these used 3.8 vCPU-minutes."]}}